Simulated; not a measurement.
{"formula": "CoNb2O6", "space_group": "Pbcn", "property": "the electronic and static permittivities, Born charges and optical vibrations at Γ", "method": {"name": "the dielectric response, starting from the crystal as relaxed in r²SCAN+D3", "program": "our DFT code", "run_in": "r²SCAN+D3, with HSE06's ε∞", "as_run": ["Our DFT code calculated the vibrations at Γ and the Born charges in r²SCAN+D3, from the forces and the Berry phases with atoms moved, for the relaxed crystal, in its magnetic order. Perturbation theory here doesn't take that functional with spin, so the electronic permittivity is HSE06's, on the same structure. In our tests HSE06's electronic permittivity was 5% below the measured one in MnO, and 7 to 25% below PBEsol+U's in four oxides."], "by_quantity": ["birefringence: HSE06, on the structure from r²SCAN+D3, of the electrons alone, at long wavelengths; in size", "electronic permittivity: HSE06, on the structure from r²SCAN+D3", "refractive index: HSE06, on the structure from r²SCAN+D3, of the electrons alone, at long wavelengths"], "in_general": "Perturbation theory gives the electronic permittivity and, except in most magnets, the Born charges. Where it can't take the ground state's functional, another stands in. Harmonic vibrations give the ions' part. Against measurements, r²SCAN's electronic permittivity was typically 5% off (HSE06's 2%), at worst 31% high or 66% low, and the top frequency 3%. Across 120 crystals, r²SCAN's static permittivity was typically 4% off below 20, and 21% above. Our DFT code gives the electrons' response and force constants. A repeat uses VASP. Our own scripts take slopes where runs give only forces or Berry phases, impose symmetry and sum rules, find the modes, and apply Gonze and Lee's formulas."}, "notes": ["Our DFT code calculated the vibrations at Γ and the Born charges in r²SCAN+D3, from the forces and the Berry phases with atoms moved, for the relaxed crystal, in its magnetic order. Perturbation theory here doesn't take that functional with spin, so the electronic permittivity is HSE06's, on the same structure. In our tests HSE06's electronic permittivity was 5% below the measured one in MnO, and 7 to 25% below PBEsol+U's in four oxides."], "values": {"electronic_permittivity": "5.02 (in HSE06, on the structure from r²SCAN+D3)", "static_permittivity": 24.1, "refractive_index": "2.241 (in HSE06, on the structure from r²SCAN+D3)", "birefringence": "0.119 (in HSE06, on the structure from r²SCAN+D3)", "lowest_optical_vibration_at_Γ_in_cm⁻¹": "75 (in r²SCAN+D3)", "highest_vibration_at_Γ_without_the_longitudinal_shift_in_cm⁻¹": "856 (in r²SCAN+D3)", "highest_vibration_at_Γ_with_the_longitudinal_shift_in_cm⁻¹": 870}, "structure": {"cell": {"a": 14.093, "b": 5.712, "c": 5.026}, "sites": [["Co", "4c", 0, 0.1573, 0.25], ["Nb", "8d", 0.1595, 0.3182, 0.7455], ["O", "8d", 0.0785, 0.1179, 0.9084], ["O", "8d", 0.0949, 0.3938, 0.4213], ["O", "8d", 0.2445, 0.3773, 0.0743]], "relaxed_in": "r²SCAN+D3", "starting_structure": "a measured one from the Crystallography Open Database"}, "notes_on_the_results": {"notes": ["Electronic permittivity ε∞, with the ions held: 4.94 along a, 4.79 along b and 5.33 along c, with a mean of 5.02. Well below the gap and above the vibrations, the mean gives a refractive index of 2.241, and the birefringence is 0.119.", "Born charges in e, as means over directions: Co +2.59 (principal values +2.31, +2.34 and +3.10), Nb +6.39 (principal values +5.47, +6.28 and +7.41), O1 −2.25 (principal values −4.19, −1.43 and −1.12), O2 −2.60 (principal values −4.24, −2.47 and −1.11), O3 −2.83 (principal values −4.91, −2.54 and −1.03).", "Static permittivity, with the ions free and the cell held: 18.5 along a, 20.5 along b and 33.4 along c, with a mean of 24.1. Of the 19.1 that the ions add to the mean, 3.32 comes from the vibration at 238 cm⁻¹ (kinetic energy 52% O, 34% Nb and 14% Co), 2.69 from that at 221 cm⁻¹ (69% O and 30% Nb) and 2.40 from that at 253 cm⁻¹ (52% O and 40% Nb). The lowest vibration that adds 0.1 or more is at 128 cm⁻¹ (79% Nb and 16% Co), and adds 0.74. The polar vibrations' mean frequency, weighted by what each adds and taken over inverse squares, is 233 cm⁻¹.", "Optical vibrations at Γ, without the longitudinal shift, run from 75 to 856 cm⁻¹, and number 105. The lowest one's kinetic energy is 77% Nb and 23% O, and the highest one's 86% O and 14% Nb. With the field that a long polar wave brings, the highest frequency in any direction is 870 cm⁻¹.", "For comparison, the crystal was relaxed again and calculated wholly in PBEsol, with a U of 3.32 eV on Co, without dispersion forces. Its volume there is 0.1% larger. That gives a mean electronic permittivity of 6.04 and a static one of 25.5, with the lowest vibration at 73 cm⁻¹."]}, "run_times": {"this_calculation": ["Our DFT code, r²SCAN+D3 finite-difference Γ-point phonons with their ground state (36 atoms, 60 k-points, spin-polarised): 37 min on 16 vCPUs (AMD EPYC).", "Our DFT code, r²SCAN+D3 single point with Berry-phase polarisation, 28 runs (36 atoms, 168 k-points, spin-polarised): 5.3 to 42 min each on 16 vCPUs, summing to 8.3 h.", "Our DFT code, HSE06 single point (36 atoms, 24 k-points, spin-polarised): 7.7 min on 16 vCPUs (Intel Xeon).", "Our DFT code, HSE06 DFPT permittivity and Born charges with their ground state (36 atoms, 24 k-points, spin-polarised): 45 min on 32 vCPUs (AMD EPYC).", "Our DFT code, PBEsol+U single point, 2 runs (36 atoms, 24 k-points, spin-polarised): 20 to 30 s each on 4 vCPUs (AMD EPYC).", "Our DFT code, PBEsol+U single point (36 atoms, 100 k-points, spin-polarised): 3.0 min on 16 vCPUs (Intel Xeon).", "Our DFT code, PBEsol+U search for the lowest filling of the orbitals (36 atoms, 9 k-points, spin-polarised, light settings): 3.3 min on 4 vCPUs (AMD EPYC).", "Our DFT code, PBEsol+U relaxation (36 atoms, 24 k-points, spin-polarised, 6 steps): 77 s on 16 vCPUs (Intel Xeon).", "Our DFT code, PBEsol+U single point with band energies, 3 runs (36 atoms, 100 k-points, spin-polarised): from 22 s (bands at 7 k-points) to 29 s (bands at 19 k-points) on 16 vCPUs (AMD EPYC), summing to 74 s.", "Our DFT code, PBEsol+U DFPT Γ-point phonons, permittivity and Born charges with their ground state (36 atoms, 40 k-points, 160-point k-mesh for the field's response in a reduced basis, spin-polarised): 54 min on 16 vCPUs (AMD EPYC).", "Together these used 186 vCPU-hours."]}}